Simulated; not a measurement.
{"series": "Core levels after adsorption of O on TiN(111)", "what_changes": "how the surface is ended", "about": "These values are gathered from the members' own records, and the series may have further members that aren't given here. A pair of members is compared in the methods that have both. The methods disagree on it if two put it in opposite orders, each by more than any stated margin, and it's otherwise too close to tell if one is within that margin. Signs are counted likewise. A percentage is null where the mean size is within the margin. Agreement between methods doesn't show that they're right.", "quantities": [{"quantity": "O 1s binding energy from the Fermi level, in eV", "methods_and_checks": ["Plane-wave PAW DFT in VASP 6.6.1, as the difference of total energies with and without a core hole, corrected on a surface for the hole's periodic images. Each functional takes the same structure, which r²SCAN+rVV10 in our DFT code relaxed, mostly from a learned potential's proposal. Each element's binding energies are tied to one measured line, so the functionals' agreement on their size shows little, and it's their changes between members that test them. The runs have a frozen core, and on our test molecules r²SCAN's 2p shifts of Al, Si, P and S were on average 6 to 7% larger than all-electron PySCF's, by up to 0.6 eV, and some metals' were off by as large a share or more. A small shift whose initial- and final-state parts nearly cancel can be off by a larger one. A member with unlike atoms of an element gives the sort that its note names. Unless the quantity names an element, that atom can be of another element from one member to the next, as the one that binds comes first. Outside metals each face has its own zero, its vacuum level, so a change of binding energy between faces includes that of their potentials, and spectra wouldn't show it as it stands. Members can differ in their site and coverage, and their own records have the known errors."], "members": [{"member": "TiN(111), with a full layer of NH in the places of the next N", "note": "1s of O, bonded to Ti of the surface; its sort is unchecked against measurements", "r²SCAN": 529.06, "RPBE": 529.05, "PBEsol": 529.17}, {"member": "TiN(111), with a full layer of O in the places of the next N, and H on one O in three", "note": "1s of O, bonded to 3 Ti of the surface; its sort is unchecked against measurements", "r²SCAN": 530.72, "RPBE": 530.56, "PBEsol": 530.75}], "agreement": {"margin": 0.1, "all methods": {"on_each_member's_sign": {"agree": 2, "disagree": 0}, "on_each_pair's_order": {"agree": 1, "disagree": 0}}, "RPBE against r²SCAN": {"on_each_member's_sign": {"agree": 2, "disagree": 0}, "on_each_pair's_order": {"agree": 1, "disagree": 0}, "mean_difference": -0.085, "mean_absolute_difference_as_percent_of_the_mean_size": 0.0, "mean_absolute_difference_in_changes_between_members_as_percent_of_their_mean_size": 9.0}, "PBEsol against r²SCAN": {"on_each_member's_sign": {"agree": 2, "disagree": 0}, "on_each_pair's_order": {"agree": 1, "disagree": 0}, "mean_difference": 0.07, "mean_absolute_difference_as_percent_of_the_mean_size": 0.0, "mean_absolute_difference_in_changes_between_members_as_percent_of_their_mean_size": 4.8}}}, {"quantity": "shift from the substrate's own line, of a surface atom that the species has changed, in eV", "methods_and_checks": ["Plane-wave PAW DFT in VASP 6.6.1, as the difference of total energies with and without a core hole, corrected on a surface for the hole's periodic images. Each functional takes the same structure, which r²SCAN+rVV10 in our DFT code relaxed, mostly from a learned potential's proposal. Each element's binding energies are tied to one measured line, so the functionals' agreement on their size shows little, and it's their changes between members that test them. The runs have a frozen core, and on our test molecules r²SCAN's 2p shifts of Al, Si, P and S were on average 6 to 7% larger than all-electron PySCF's, by up to 0.6 eV, and some metals' were off by as large a share or more. A small shift whose initial- and final-state parts nearly cancel can be off by a larger one. A member with unlike atoms of an element gives the sort that its note names. Unless the quantity names an element, that atom can be of another element from one member to the next, as the one that binds comes first. Outside metals each face has its own zero, its vacuum level, so a change of binding energy between faces includes that of their potentials, and spectra wouldn't show it as it stands. Members can differ in their site and coverage, and their own records have the known errors."], "members": [{"member": "TiN(111), with a full layer of NH in the places of the next N", "note": "2p3/2 of surface Ti bonded to 3 N, and to O of the species; its sort is unchecked against measurements", "r²SCAN": 0.47, "RPBE": 0.3, "PBEsol": 0.21}, {"member": "TiN(111), with a full layer of O in the places of the next N, and H on one O in three", "note": "2p3/2 of surface Ti bonded to 3 O, and to O of the species; its sort is unchecked against measurements", "r²SCAN": 1.38, "RPBE": 1.23, "PBEsol": 1.19}], "agreement": {"margin": 0.1, "all methods": {"on_each_member's_sign": {"agree": 2, "disagree": 0}, "on_each_pair's_order": {"agree": 1, "disagree": 0}}, "RPBE against r²SCAN": {"on_each_member's_sign": {"agree": 2, "disagree": 0}, "on_each_pair's_order": {"agree": 1, "disagree": 0}, "mean_difference": -0.16, "mean_absolute_difference_as_percent_of_the_mean_size": 17.3, "mean_absolute_difference_in_changes_between_members_as_percent_of_their_mean_size": 2.2}, "PBEsol against r²SCAN": {"on_each_member's_sign": {"agree": 2, "disagree": 0}, "on_each_pair's_order": {"agree": 1, "disagree": 0}, "mean_difference": -0.225, "mean_absolute_difference_as_percent_of_the_mean_size": 24.3, "mean_absolute_difference_in_changes_between_members_as_percent_of_their_mean_size": 7.7}}}]}